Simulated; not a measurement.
{"material": "amorphous SiO₂/largely crystalline HfO₂ with an oxide layer of 50% Ba and 50% Nb", "family": "dipole layers between amorphous silica and largely crystalline hafnia", "design": {"dopant": "Ba", "codopant": "Nb", "share": 50}, "added_cations_1e14_per_cm2": {"Ba": 3.63, "Nb": 3.63}, "method": "Learned potentials made this structure. NEP89 quenched the two films, and PET-MAD relaxed them, and then, with every mass set to 25 u, melted the middle of the stack at 5000 K, held it at 3200 K for 4.5 ps, cooled it to 1400 K in 9 ps and then to 100 K, and relaxed it. r²SCAN at 500 eV (PAW, Γ point, dipole correction) then relaxed it for up to 12 steps, towards 0.12 eV/Å. Atoms tagged 0 stayed where the potentials put them, and those tagged 2 moved as one body. The undoped stacks' and crystalline oxides' values were calculated beforehand in the DFT code, with the same PAW files. A threshold shift is the vacuum step of a blank, which is the same stack with a layer of HfO₂, less this stack's.", "check_against_measurements": "This method missed its check: for six elements, differences between mean shifts were 0.32 V off, where 0.25 was allowed and predicting no change gives 0.44. That supports a large change's direction, and not its size. The other quantities are unchecked. No measured shift was compared for Ba. No measured shift was compared for Nb.", "limits": "There is no silicon channel, gate metal or fixed charge, and the layer was put at the interface by hand. The potentials have no explicit long-range electrostatics. PET-MAD's energies favour large dipoles more than r²SCAN's do, so it probably exaggerates differences between layers. The slab's free faces can set its gap. The melt's height is fixed by an assumed volume for each oxide, which the added thickness mostly repeats.", "note": "This is one small glass. Its step scatters from glass to glass by 0.6 to 1.2 V, depending on the layer, so only the mean of many is a prediction. A state's shares are as the DFT code divides it among the atoms, and another division would give other shares.", "zero_of_the_shifts": "The blank only adds HfO₂ to HfO₂, which should shift nothing, yet its vacuum step lies 0.26 ± 0.05 V from that of the stack with no layer, for an unknown cause. So the zero of these shifts is unsure by about that much, and those from the blank were mostly more negative than the measured ones.", "threshold_shift_of_all_cells_V": {"mean": -0.804, "standard_error": 0.074, "cells": 128, "mean_from_the_stack_with_no_layer": -0.539}, "r2SCAN": {"vacuum_step_hafnia_less_silica_eV": -0.714, "slab_gap_eV": 3.049, "highest_filled_state_shares": {"O": 0.93, "Si": 0.04, "Hf": 0.0, "Nb": 0.01, "Ba": 0.02}, "lowest_empty_state_shares": {"O": 0.32, "Si": 0.0, "Hf": 0.05, "Nb": 0.62, "Ba": 0.0}, "threshold_shift_V": -0.988, "largest_force_left_eV_per_angstrom": 0.056, "dopants": {"Ba": {"effective_coordination_number": 4.52, "oxygen_bond_angstrom": 2.633, "share_of_its_oxygens_on_Si": 0.52, "share_of_its_oxygens_on_Hf": 0.29}, "Nb": {"effective_coordination_number": 4.93, "oxygen_bond_angstrom": 1.938, "share_of_its_oxygens_on_Si": 0.0, "share_of_its_oxygens_on_Hf": 0.79}}, "Si_O_Si_bridges": 45, "oxygens_on_one_Si": 6, "O_O_bonds": 0}, "structure_from_the_learned_potentials": {"cell_angstrom": [10.5, 10.5, 30.0], "elements": "O O O O O Si Si Si Si O Si Si O O O O O O O O Si Si O O Si Si O O O O Si O O Si Si O O Si O O Si Si Si Si O Si O O O O O O Si Si O O O Si O O O O O Si O O O O O Si O O Hf O Hf Hf Hf Hf O O O O O O O O O O O Hf O O O O O O O O O O O O O O Hf Hf Hf O O O O O Hf Hf Hf O O O O O Hf Hf Hf Hf Hf Hf O Hf O Hf Hf O O O O O Hf Hf O O Hf O O O O Nb Ba O O O Nb Ba Ba O Nb O O O O Nb O O O O Ba O", "tags": "0110100111100100111001010110001111000011111110111000011100000000001110012211112111212112212221211212122112122121212112121221222211221111212221121111111111111111111111", "positions_angstrom": [[1.5, 6.109, 8.756], [0.106, 1.93, 11.763], [8.52, 7.183, 16.568], [9.453, 1.032, 5.43], [8.713, 4.715, 15.294], [4.208, 8.184, 6.435], [9.647, 2.476, 6.224], [8.841, 3.652, 14.067], [0.482, 8.465, 11.638], [3.642, 9.286, 10.598], [8.333, 4.63, 9.584], [3.072, 6.487, 8.623], [7.533, 4.379, 8.126], [9.786, 4.232, 12.84], [8.498, 3.562, 5.811], [2.8, 2.696, 7.749], [3.284, 2.334, 11.945], [1.361, 4.103, 11.272], [4.444, 7.509, 12.444], [9.347, 2.106, 7.788], [7.524, 4.675, 6.539], [10.368, 3.529, 11.508], [7.769, 8.031, 7.868], [1.866, 3.463, 13.862], [6.704, 9.218, 7.898], [0.078, 6.8, 9.073], [9.182, 2.203, 14.613], [3.265, 4.152, 5.664], [8.193, 6.123, 6.155], [9.105, 8.671, 5.628], [2.515, 3.721, 12.428], [5.181, 1.641, 13.726], [9.573, 0.542, 9.858], [6.572, 4.277, 12.098], [9.963, 10.041, 5.941], [0.976, 9.902, 5.422], [5.645, 8.907, 6.713], [2.952, 1.328, 8.613], [5.347, 0.573, 11.327], [1.816, 1.328, 9.809], [4.43, 6.046, 13.264], [3.374, 7.83, 11.279], [0.502, 0.827, 10.632], [4.853, 1.896, 12.225], [9.339, 5.889, 9.552], [2.338, 2.895, 6.192], [0.868, 10.063, 11.56], [3.608, 6.731, 10.114], [7.428, 3.551, 13.248], [3.351, 7.867, 7.788], [0.69, 3.065, 6.06], [9.98, 10.101, 7.563], [4.397, 5.188, 6.302], [4.861, 10.212, 10.069], [5.991, 9.224, 9.4], [5.625, 3.153, 11.484], [5.934, 4.643, 6.099], [2.359, 10.478, 6.037], [3.961, 5.355, 7.871], [3.424, 9.337, 5.615], [2.252, 0.192, 7.669], [2.692, 1.472, 5.442], [4.458, 0.77, 8.877], [8.807, 7.499, 6.761], [10.143, 7.243, 7.624], [4.354, 6.725, 5.688], [0.165, 8.029, 10.09], [9.331, 3.504, 10.226], [7.295, 4.98, 10.791], [9.003, 0.622, 8.345], [7.481, 0.161, 7.915], [1.917, 7.76, 11.974], [4.0, 5.002, 24.15], [5.15, 3.251, 24.574], [8.243, 8.538, 20.483], [7.991, 5.286, 17.064], [0.509, 6.755, 19.133], [0.367, 10.347, 19.259], [10.4, 3.261, 24.578], [9.568, 8.642, 18.713], [4.225, 10.166, 20.808], [4.449, 2.948, 17.342], [2.708, 3.259, 24.525], [6.538, 1.544, 18.996], [5.471, 5.002, 22.761], [9.434, 3.335, 20.606], [9.551, 4.957, 18.472], [5.47, 8.504, 22.758], [10.397, 10.26, 24.573], [5.567, 10.115, 19.116], [7.955, 10.258, 24.524], [7.997, 8.508, 22.567], [5.472, 1.506, 22.756], [7.011, 5.137, 19.016], [2.706, 10.256, 24.521], [8.452, 9.564, 16.015], [9.378, 10.266, 20.651], [2.75, 1.511, 22.566], [1.617, 10.3, 20.938], [2.748, 8.51, 22.561], [4.536, 5.048, 18.884], [5.148, 10.254, 24.571], [5.145, 6.752, 24.573], [6.884, 6.797, 20.943], [5.611, 6.791, 19.257], [1.336, 10.261, 23.048], [3.104, 1.343, 20.513], [7.999, 5.007, 22.569], [10.396, 6.757, 24.574], [3.902, 0.729, 18.611], [7.954, 6.761, 24.524], [9.432, 6.766, 20.462], [6.589, 3.255, 23.049], [8.151, 1.561, 20.375], [1.339, 3.261, 23.05], [4.17, 3.045, 20.221], [6.951, 8.465, 18.968], [8.0, 1.51, 22.568], [6.889, 10.251, 20.848], [7.958, 3.258, 24.526], [3.072, 4.905, 20.422], [3.998, 8.504, 24.147], [9.249, 8.507, 24.152], [8.333, 5.0, 20.515], [6.585, 6.754, 23.049], [9.252, 5.007, 24.153], [2.704, 6.759, 24.517], [4.004, 1.504, 24.149], [1.632, 6.699, 20.907], [0.412, 3.24, 19.094], [6.587, 10.256, 23.048], [0.22, 8.51, 22.762], [4.139, 6.674, 20.741], [6.879, 3.326, 20.791], [1.655, 5.065, 18.946], [9.605, 1.563, 18.881], [9.252, 1.51, 24.153], [3.041, 8.44, 20.492], [0.222, 1.513, 22.762], [2.749, 5.004, 22.564], [1.334, 6.758, 23.046], [0.497, 10.165, 17.101], [1.632, 3.281, 20.855], [0.22, 5.008, 22.76], [6.891, 3.538, 17.22], [9.916, 8.665, 16.852], [2.015, 5.23, 15.778], [1.655, 1.486, 19.037], [6.196, 6.63, 17.132], [4.386, 8.393, 18.927], [5.757, 3.454, 18.76], [7.37, 7.883, 12.278], [6.731, 1.424, 15.558], [3.504, 5.007, 12.408], [6.808, 8.322, 16.324], [0.584, 7.15, 17.026], [1.546, 8.533, 19.147], [4.039, 6.132, 14.767], [5.97, 5.578, 12.866], [2.914, 1.833, 17.312], [5.893, 9.822, 17.035], [2.936, 0.905, 15.832], [6.457, 8.256, 14.592], [1.393, 3.031, 17.178], [0.887, 1.08, 14.284], [9.797, 8.218, 12.638]]}, "structure_after_r2SCAN": {"cell_angstrom": [10.5, 10.5, 30.0], "elements": "O O O O O Si Si Si Si O Si Si O O O O O O O O Si Si O O Si Si O O O O Si O O Si Si O O Si O O Si Si Si Si O Si O O O O O O Si Si O O O Si O O O O O Si O O O O O Si O O Hf O Hf Hf Hf Hf O O O O O O O O O O O Hf O O O O O O O O O O O O O O Hf Hf Hf O O O O O Hf Hf Hf O O O O O Hf Hf Hf Hf Hf Hf O Hf O Hf Hf O O O O O Hf Hf O O Hf O O O O Nb Ba O O O Nb Ba Ba O Nb O O O O Nb O O O O Ba O", "tags": "0110100111100100111001010110001111000011111110111000011100000000001110012211112111212112212221211212122112122121212112121221222211221111212221121111111111111111111111", "positions_angstrom": [[1.5, 6.109, 8.756], [0.141, 1.938, 11.723], [8.809, 7.137, 16.475], [9.453, 1.032, 5.43], [8.906, 4.759, 15.105], [4.208, 8.184, 6.435], [9.647, 2.476, 6.224], [9.02, 3.655, 13.929], [0.562, 8.442, 11.652], [3.68, 9.278, 10.602], [8.391, 4.628, 9.551], [3.072, 6.487, 8.623], [7.533, 4.379, 8.126], [9.9, 4.297, 12.686], [8.498, 3.562, 5.811], [2.8, 2.696, 7.749], [3.397, 2.302, 11.836], [1.494, 4.058, 11.143], [4.574, 7.447, 12.372], [9.347, 2.106, 7.788], [7.524, 4.675, 6.539], [10.488, 3.53, 11.398], [7.769, 8.031, 7.868], [1.939, 3.41, 13.728], [6.704, 9.218, 7.898], [0.091, 6.819, 9.074], [9.405, 2.237, 14.515], [3.265, 4.152, 5.664], [8.193, 6.123, 6.155], [9.105, 8.671, 5.628], [2.623, 3.682, 12.319], [5.292, 1.702, 13.67], [9.569, 0.522, 9.859], [6.675, 4.202, 12.059], [9.963, 10.041, 5.941], [0.976, 9.902, 5.422], [5.645, 8.907, 6.713], [2.952, 1.328, 8.613], [5.439, 0.539, 11.3], [1.814, 1.305, 9.797], [4.547, 5.994, 13.212], [3.456, 7.811, 11.27], [0.508, 0.802, 10.625], [4.957, 1.88, 12.165], [9.327, 5.943, 9.556], [2.338, 2.895, 6.192], [0.883, 10.052, 11.566], [3.643, 6.717, 10.096], [7.596, 3.457, 13.137], [3.351, 7.867, 7.788], [0.69, 3.065, 6.06], [9.98, 10.101, 7.563], [4.397, 5.188, 6.302], [4.884, 10.207, 10.058], [5.992, 9.201, 9.384], [5.738, 3.107, 11.39], [5.934, 4.643, 6.099], [2.359, 10.478, 6.037], [3.961, 5.355, 7.871], [3.424, 9.337, 5.615], [2.252, 0.192, 7.669], [2.692, 1.472, 5.442], [4.458, 0.77, 8.877], [8.807, 7.499, 6.761], [10.143, 7.243, 7.624], [4.354, 6.725, 5.688], [0.217, 8.038, 10.097], [9.454, 3.526, 10.111], [7.372, 4.953, 10.77], [9.003, 0.622, 8.345], [7.481, 0.161, 7.915], [2.006, 7.755, 11.973], [4.361, 4.911, 23.962], [5.511, 3.16, 24.387], [8.576, 8.456, 20.29], [8.269, 5.241, 16.922], [0.829, 6.671, 18.94], [0.7, 10.255, 19.084], [10.761, 3.17, 24.391], [9.886, 8.587, 18.543], [4.58, 10.083, 20.638], [4.779, 2.83, 17.196], [3.069, 3.168, 24.338], [6.866, 1.45, 18.82], [5.832, 4.911, 22.573], [9.765, 3.246, 20.421], [9.865, 4.875, 18.287], [5.831, 8.413, 22.571], [10.758, 10.169, 24.386], [5.898, 10.028, 18.939], [8.316, 10.167, 24.336], [8.358, 8.417, 22.379], [5.832, 1.414, 22.568], [7.327, 5.06, 18.856], [3.067, 10.164, 24.334], [8.735, 9.493, 15.841], [9.727, 10.184, 20.486], [3.111, 1.42, 22.378], [1.97, 10.203, 20.747], [3.109, 8.418, 22.374], [4.867, 4.954, 18.716], [5.508, 10.163, 24.383], [5.506, 6.661, 24.386], [7.227, 6.716, 20.756], [5.928, 6.708, 19.088], [1.697, 10.17, 22.86], [3.445, 1.248, 20.33], [8.36, 4.916, 22.381], [10.757, 6.666, 24.387], [4.207, 0.606, 18.438], [8.315, 6.67, 24.337], [9.768, 6.686, 20.271], [6.95, 3.164, 22.861], [8.494, 1.462, 20.189], [1.7, 3.17, 22.863], [4.499, 2.953, 20.051], [7.278, 8.374, 18.77], [8.361, 1.419, 22.38], [7.238, 10.158, 20.658], [8.318, 3.167, 24.338], [3.391, 4.822, 20.229], [4.359, 8.412, 23.959], [9.61, 8.416, 23.964], [8.677, 4.918, 20.333], [6.946, 6.663, 22.862], [9.613, 4.916, 23.965], [3.065, 6.668, 24.33], [4.364, 1.413, 23.962], [1.97, 6.6, 20.707], [0.736, 3.146, 18.914], [6.948, 10.165, 22.861], [0.581, 8.418, 22.574], [4.47, 6.587, 20.562], [7.216, 3.241, 20.593], [1.982, 4.976, 18.73], [9.929, 1.47, 18.7], [9.613, 1.419, 23.966], [3.374, 8.36, 20.302], [0.583, 1.422, 22.575], [3.11, 4.913, 22.376], [1.695, 6.667, 22.858], [0.798, 10.095, 16.916], [1.964, 3.204, 20.665], [0.581, 4.917, 22.572], [7.221, 3.453, 17.063], [10.207, 8.604, 16.669], [2.154, 5.133, 15.661], [1.979, 1.403, 18.859], [6.487, 6.535, 16.962], [4.713, 8.309, 18.755], [6.095, 3.374, 18.601], [7.524, 7.705, 12.094], [6.961, 1.372, 15.422], [3.613, 4.967, 12.347], [7.094, 8.245, 16.159], [0.867, 7.085, 16.847], [1.875, 8.444, 18.956], [4.155, 6.134, 14.705], [6.078, 5.48, 12.862], [3.235, 1.728, 17.14], [6.187, 9.747, 16.857], [3.238, 0.799, 15.665], [6.722, 8.153, 14.432], [1.687, 2.894, 16.979], [1.074, 1.04, 14.261], [9.91, 8.134, 12.668]]}, "run_times": ["melt and quench of 2 cells with the learned potential PET-MAD, 64 runs (166 atoms): 2,887 to 5,037 s each on 4 vCPUs (AMD EPYC, Intel Xeon).", "r²SCAN relaxation, 128 runs (166 atoms): 111 to 1,310 s each on 16 vCPUs (AMD EPYC, Intel Xeon).", "HSE06 single point, 4 runs (166 atoms): 377 to 458 s each on 16 vCPUs (AMD EPYC)."]}